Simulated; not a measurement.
{"formula": "Sr4V3O10", "space_group": "I4/mmm", "property": "phonon-limited electrical resistivity", "method": {"name": "An attempt at harmonic phonons and their coupling to each spin's electrons by linear response in PBEsol, without spin–orbit coupling, and then at the Boltzmann equation with the spins held as they came out, whose result our own script scales to the converged plasma energies", "program": "dft"}, "notes": ["Magnons and disorder of the spins are left out. They add to the resistivity and mix the two spins' currents, the more so the nearer the ordering temperature is, which isn't calculated here.", "These numbers are for spins that are held in order, which can itself make directions differ. If the real crystal orders only below 300 K, or not at all, then at 300 K its current isn't polarised, and any disordered moments may scatter more than the phonons do.", "It's in PBEsol since the DFT code's linear response in r²SCAN doesn't take magnets.", "The remaining notes are on the crystal's structure and ground state.", "Without a U, r²SCAN can turn an insulating oxide or halide with moments into a metal.", "r²SCAN can give a metal moments that are too large, or that the real one lacks, and can choose the wrong order."], "caution": "Some of these results are doubtful; see the notes after them.", "values": {"resistivity_300K_microohm_cm": null}, "structure": {"cell": {"a": 3.829, "c": 27.962}, "sites": [["Sr", "4e", 0, 0, 0.2975], ["Sr", "4e", 0, 0, 0.4317], ["V", "2a", 0, 0, 0], ["V", "4e", 0, 0, 0.1386], ["O", "4c", 0, 0.5, 0], ["O", "4e", 0, 0, 0.0679], ["O", "4e", 0, 0, 0.2084], ["O", "8g", 0, 0.5, 0.1376]], "relaxed_in": "r²SCAN", "starting_structure": "a calculated one from the Materials Project"}, "ground_state": {"method": "r²SCAN", "program": "dft", "energy_above_hull_meV_per_atom": 0, "magnetic_order": "ferromagnetic", "kind_of_order_is_decided_in_this_method": false}, "notes_on_the_results": {"notes": ["No value is given. PBEsol loses or turns 83% of its moments, so the response would be of another state than the ground state's. Either state may be the real one.", "Its moments change by 44% with the smearing and k-points of the linear response, so they are too fragile for it. The run's numbers follow all the same. They may be far off.", "The DFT code relaxed the crystal again in PBEsol, starting from the ground state's magnetic order, where its volume is 2.3% smaller. The moments within its atoms' spheres are 77% below the ground state's, and its net moment is 0.52 μB per formula unit, against the ground state's 3.00. Linear response gave its harmonic phonons and their coupling to each spin's electrons, on a mesh that stands for a supercell 11 Å wide.", "With the spins held as they came out, the Boltzmann equation gives a perfect crystal 31.2 μΩ cm from phonons at 300 K, as the inverse of its mean conductivity. It is 21.1 in the plane of a and b, and 758 along c. The mean free path, weighted by the current, is 6.82 nm.", "Carriers, in PBEsol: those of the majority spin have a plasma energy of 2.23 eV and 0.35 states per eV per atom, with λ = 0.67 and λ_tr = 0.67. Those of the minority have a plasma energy of 2.13 eV and 0.093 states per eV per atom, with λ = 0.19 and λ_tr = 0.26. λ_tr counts each collision by how much it turns the current.", "By Ziman's formula, each spin's conductivity goes as its plasma energy squared over λ_tr. If only phonons scatter, and no collision flips a spin, the current's spin polarisation is then −42% in the mean over directions, and runs from −44% to +89% with the direction.", "By Drude's formula, the resistivity is scaled from the plasma energies on the Fermi surface's mesh to the converged ones. On half as many points along each axis of that mesh, it differs by up to 6%. For any spin that carries much of the current, the full mesh's density of states is within 3% of the converged one. The phonons' own mesh wasn't refined. The phonons were calculated directly at none of the wavevectors that would double the primitive cell, so an instability there could be missed.", "The remaining notes are on the crystal's structure and ground state.", "The magnetic order is undecided, since the lowest states are too close to rank with confidence.", "The V ions lie on a symmetry axis and, by a rough count from the net moment, may have their d level partly filled, and no run started from a Jahn–Teller distortion that alternates from ion to ion. So r²SCAN could have missed a gap that needs such a distortion, or an order of the orbitals or charges."], "on_the_method": {"known_error": "It leaves out magnons and disorder of the spins, and in our tests it gave 0.24 to 0.79 times the measured resistivities of seven magnets that are ordered at 300 K, and Fe's current a polarisation of 21%, against 77% measured in a film (arXiv:2412.20531). Those runs had passed the checks that this one failed."}}, "run_times": {"this_property": ["PBEsol single point (17 atoms, 49 k-points, spin-polarised): 14 s on 4 vCPUs (AMD EPYC).", "PBEsol single point (17 atoms, 484 k-points, spin-polarised): 15 s on 16 vCPUs (AMD EPYC).", "PBEsol relaxation, 2 runs (17 atoms, spin-polarised, 6 steps): 19 s (200 k-points) and 23 s (484 k-points) on 16 vCPUs (AMD EPYC).", "PBEsol DFPT electron–phonon coupling with its ground state and Boltzmann resistivity (17 atoms, 243 k-points, 9-point q-mesh, 4,608-point fine k- and q-mesh, spin-polarised): 94 min on 60 vCPUs (Intel Xeon).", "Together these used 94 vCPU-hours."]}}